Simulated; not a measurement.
{"formula": "Co2PdTe6", "space_group": "P-31m", "property": "one free layer's structure and bands, and the energy to peel it off the crystal", "method": {"name": "r²SCAN+rVV10", "program": "dft", "known_error": "In our tests its exfoliation energies lay within the wide scatter of measurements for three crystals and 35% under the one measurement for a fourth, and of gapless layers only graphene has been compared, whose work function it put 0.3 eV too low."}, "notes": ["Energies are for each Å² that the layer has in the crystal.", "The layer's values leave out spin–orbit coupling.", "The shortest contact between the crystal's layers is Te–Te.", "The layer was relaxed with about 14 Å of vacuum between its images, keeping its symmetry, and wasn't tested for distortions or unstable vibrations. Its cell is converged to about 0.3% by its stress, with any steps made between relaxations in fixed cells.", "The space group and the ground state are the bulk crystal's, as are the sizes of the errors in the later notes, though their warnings about the method hold for the layer too."], "values": {"exfoliation_energy_meV_per_Å2": 38.7, "exfoliation_energy_meV_per_atom": 167, "layer_band_gap_eV": 0.0, "layer_states_at_fermi_level_per_eV_per_atom": 0.44, "layer_work_function_eV": 5.12, "layer_magnetic_order": "none", "layer_thickness_between_outermost_nuclei_Å": 2.94, "layer_strain_when_freed_percent": -4.9, "layer_spacing_in_the_crystal_Å": 5.34, "shortest_contact_between_layers_Å": 3.37}, "structure": {"free_layer": {"layer_group_in_its_standard_setting": "p-31m", "cell": {"a": 6.375, "b": 6.375, "gamma": 120.0}, "columns": ["element", "x", "y", "height_Å"], "atoms": [["Co", 0.3333, 0.6667, 0.0], ["Co", 0.6667, 0.3333, 0.0], ["Pd", 0.0, 0.0, 0.0], ["Te", 0.0, 0.3496, -1.468], ["Te", 0.3496, 0.0, -1.468], ["Te", 0.6504, 0.6504, -1.468], ["Te", 0.0, 0.6504, 1.468], ["Te", 0.3496, 0.3496, 1.468], ["Te", 0.6504, 0.0, 1.468]], "relaxed_in": "r²SCAN+rVV10"}, "bulk_crystal": {"cell": {"a": 6.702, "c": 5.344}, "sites": [["Co", "2c", "1/3", "2/3", 0], ["Pd", "1a", 0, 0, 0], ["Te", "6k", 0.3501, 0, 0.2464]], "relaxed_in": "r²SCAN+rVV10", "starting_structure": "a calculated one from the Alexandria database"}}, "ground_state": {"method": "r²SCAN+rVV10", "program": "dft", "energy_above_hull_meV_per_atom": 7, "magnetic_order": "none"}, "run_times": {"this_property": ["r²SCAN+rVV10 single point, 9 runs (9 atoms): from 13 s (81 k-points, spin-polarised, cell with vacuum) to 54 s (1,053 k-points) on 16 vCPUs (AMD EPYC), summing to 3.5 min.", "r²SCAN+rVV10 single point, 2 runs (9 atoms, 81 k-points, cell with vacuum): 16 to 23 s each on 4 vCPUs (AMD EPYC).", "r²SCAN+rVV10 relaxation in a fixed cell, 5 runs (9 atoms, 81 k-points, cell with vacuum): from 9 s (5 steps) to 11 s (4 steps) on 16 vCPUs (AMD EPYC), summing to 53 s.", "r²SCAN+rVV10 single point with band energies (9 atoms, 81 k-points, bands at 68 k-points, cell with vacuum): 16 s on 16 vCPUs (AMD EPYC).", "Together these used 78 vCPU-minutes."]}}